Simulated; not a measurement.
{"formula": "Ca3Ag3In8", "space_group": "Immm", "property": "optical response and colour of a metal", "method": {"name": "r²SCAN", "program": "dft", "known_error": "In our tests on 21 metals, its reflectance near 633 nm missed the measured one by 4 percentage points in the median, but by 19 to 28 in copper, TiN and AuAl₂, and in an earlier test by 38 in VN."}, "notes": ["The spectrum is that of independent particles, without local fields or spin–orbit coupling. The free electrons' damping isn't calculated, but taken as 0.1 eV. The transitions between bands are smeared by 0.1 eV, and their lifetimes, which would smooth peaks and dips, are left out.", "A reflectance is a flat surface's at normal incidence, and the colour is that of its mirror reflection in daylight. They and ε are means over polarisations. The film is free-standing and has that mean ε, and the sunlight is AM1.5G. The sphere is far smaller than the wavelength, and a value for a range is a mean over photon energy.", "r²SCAN puts the filled d bands of Ag too high, so any transitions from them begin too low, in a true metal by some tenths of an eV.", "The lowest plasmon is taken as the first energy at which ε₁ rises through zero with an ε₂ under 2, or under 5 if that zero is sharp. The strongest peak of energy loss can lie far higher. Over 8 eV ε₁ often grazes zero, so the plasmon can be many eV wide, and another zero could have counted. Its energy hasn't been tested against measurement."], "values": {"unscreened_plasma_energy_of_free_electrons_eV": 4.12, "least_unscreened_plasma_energy_over_polarisations_eV": 3.55, "polarisation_of_plasmon_and_onset": "along a", "lowest_plasmon_eV": 10.81, "interband_onset_eV": null, "reflectance_percent": {"450 nm": 66, "550 nm": 64, "633 nm": 63, "650 nm": 64}, "permittivity_at_633_nm": {"ε1": -5.7, "ε2": 28}, "interband_ε2": {"0.5 eV": 41, "0.75 eV": 42, "1 eV": 43, "1.25 eV": 42, "1.5 eV": 31, "2 eV": 27, "3 eV": 13, "5 eV": 4.2}, "plasmonic_quality_−ε1/ε2_at_633_nm": 0.2, "colour_CIELAB": {"L*": 84, "a*": 1, "b*": -2, "C*": 2}, "sunlight_absorbed_by_an_opaque_piece_percent": 35, "daylight_through_a_10_nm_film_percent": 17, "width_of_hyperbolic_range_eV": 0.0, "absorption_of_a_small_sphere_in_water_um2_per_um3": {"400 to 700 nm": 12, "700 to 1350 nm": 3.8}, "mean_interband_ε2_from_800_to_2500_nm": 40}, "structure": {"cell": {"a": 4.698, "b": 10.774, "c": 13.452}, "sites": [["Ca", "2a", 0, 0, 0], ["Ca", "4i", 0, 0, 0.2988], ["Ag", "2d", 0.5, 0, 0.5], ["Ag", "4h", 0, 0.1669, 0.5], ["In", "8l", 0, 0.2914, 0.1327], ["In", "8l", 0, 0.3662, 0.3493]], "relaxed_in": "r²SCAN", "starting_structure": "a calculated one from the Alexandria database"}, "ground_state": {"method": "r²SCAN", "program": "dft", "energy_above_hull_meV_per_atom": 18, "magnetic_order": "none"}, "notes_on_the_results": {"notes": ["The free electrons' plasma energy is 4.12 eV (4.4 along a, 3.6 along b and 4.3 along c). The plasmon is given for light polarised along a, where the crystal conducts best. That polarisation's ε₁ first rises through zero at 1.01 eV, but with an ε₂ of 24 that is too damped to count as a plasmon. The lowest zero that is sharp, or has little loss, is the plasmon at 10.81 eV.", "Up to 8 eV, the mean ε₂ of the transitions between bands has a local peak of 43 at 0.9 eV. For light polarised along a, the ε₂ of the transitions between bands is already over 1 at 0.3 eV, the lowest energy that is looked at, so no onset is given. A clear window, in which it stays under 1 just above the plasmon, is looked for only where the plasmon lies under 5 eV.", "At 633 nm, depending on the polarisation, it reflects 63% along a, 62% along b and 65% along c, a contrast of 3 points.", "The absorption of a small sphere of it in water has no strong, clear peak between 0.5 and 5 eV, but rises to 123 μm² per μm³ by 5 eV. The sphere's plasmon needs ε₁ near −3.5 and a small ε₂.", "From 0.59 eV to 1.92 eV, ε₁ is negative for one polarisation and positive for another. But to count as hyperbolic it has to be larger in size than ε₂ in both, and no such range is 0.05 eV wide. Within that stretch it comes nearest at 1.40 eV, where ε is 12 + 28i along a, −13 + 43i along b and −16 + 31i along c."]}, "run_times": {"this_property": ["r²SCAN single point with independent-particle optics (14 atoms, 192 k-points, 207 bands, k·p interpolation between the k-points): 2.2 min on 4 vCPUs (AMD EPYC)."]}}